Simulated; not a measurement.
{"formula": "Mg(BC4N4)2·2H2O", "space_group": "I-42d", "property": "band gap under pressure", "method": {"name": "r²SCAN+rVV10, from cells of slightly less and more volume with the shape and atoms relaxed, at 0 K", "program": "dft", "known_error": "In our tests of r²SCAN on nine mostly stiff crystals without moments, the gap's dE/d ln V was on average 1.0 eV from the measured one and its dE/dP 7 meV per GPa, though a soft crystal's error per GPa can be many times that."}, "notes": ["The remaining notes are on the crystal's structure and ground state.", "The gap in r²SCAN+rVV10 is typically 20 to 30% too narrow, by our tests."], "structure": {"cell": {"a": 12.265, "c": 9.107}, "sites": [["Mg", "4a", 0, 0, 0], ["B", "8d", 0.2882, 0.25, 0.125], ["C", "16e", 0.1395, 0.1976, 0.5], ["C", "16e", 0.1589, 0.7098, 0.3105], ["O", "8c", 0, 0, 0.2222], ["N", "16e", 0.0898, 0.1567, 0.408], ["N", "16e", 0.0962, 0.6471, 0.27], ["H", "16e", 0.0313, 0.0562, 0.2857]], "relaxed_in": "r²SCAN+rVV10", "starting_structure": "a measured one from the Crystallography Open Database"}, "values": {"gap_slope_with_pressure_meV_per_GPa": -114, "gap_slope_with_log_volume_eV": 2.62, "least_direct_gap_slope_with_log_volume_eV": 2.63, "hydrostatic_bulk_modulus_GPa": 22.9}, "ground_state": {"method": "r²SCAN+rVV10", "program": "dft", "energy_above_hull_meV_per_atom": 460, "band_gap_eV": 5.82, "magnetic_order": "none"}, "notes_on_the_results": {"notes": ["With 2% less and more volume (steps of 0.02 in ln V), and the shape and atoms relaxed, the pressure changes by +0.49 and −0.43 GPa, which is a bulk modulus of 22.9 GPa. Each 1% of volume changes a by 0.47% and c by 0.07%.", "The r²SCAN+rVV10 gap changes by −54 meV when squeezed and by +50 meV when stretched, so dE/d ln V is 2.62 eV and dE/dP is −114.4 meV per GPa.", "The gap stays direct, so the least direct gap has nearly the same slope."]}, "run_times": {"this_property": ["r²SCAN+rVV10 relaxation in a fixed cell, 5 runs (50 atoms, 4×4×4 k-mesh): from 36 s (2 steps) to 78 s (5 steps) on 16 vCPUs (Intel Xeon), summing to 4.2 min.", "r²SCAN+rVV10 single point with band energies, 3 runs (50 atoms, 3×3×3 k-mesh, bands at 9 k-points): 14 to 17 s each on 16 vCPUs (Intel Xeon), summing to 48 s.", "Together these used 80 vCPU-minutes."]}}